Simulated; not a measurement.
{"formula": "Ca3RhIn2", "space_group": "C2/c", "property": "Bader charges", "method": {"name": "r²SCAN, with Bader's analysis of the density", "program": "our DFT code", "known_error": "In our tests on over 100 crystals, our DFT code's and VASP's mean charges of an element differed by 0.01 e in the median, and by about 0.3 e at most, in perchlorates, where our DFT code's match a calculation with all the electrons."}, "notes": ["A Bader charge is not an oxidation state: in a salt it's usually smaller, and in an alloy it also counts how the atoms share the space.", "Our own script averages the atoms' charges, and gives any maximum of the density on a bond between two like atoms of a non-metal or metalloid to those atoms.", "Electrons between the atoms, as in an electride, count as an atom's unless the density has a maximum there."], "values": {"mean_charges_e": {"Ca": 1.28, "Rh": -1.52, "In": -1.15}, "mean_basin_volumes_Å3": {"Ca": 16.4, "Rh": 30.2, "In": 41.3}}, "structure": {"cell": {"a": 10.271, "b": 8.799, "c": 7.824, "beta": 113.52}, "sites": [["Ca", "4e", 0, 0.0205, 0.25], ["Ca", "8f", 0.1268, 0.4043, 0.9709], ["Rh", "4e", 0, 0.3223, 0.25], ["In", "8f", 0.1929, 0.2326, 0.6337]], "relaxed_in": "r²SCAN", "starting_structure": "a calculated one from the Alexandria database"}, "ground_state": {"method": "r²SCAN", "program": "our DFT code", "energy_above_hull_meV_per_atom": 71, "magnetic_order": "none"}, "run_times": {"this_property": ["Our DFT code, r²SCAN single point with Bader charges (12 atoms, 288 k-points): 44 s on 16 vCPUs (Intel Xeon)."]}}